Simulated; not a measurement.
{"formula": "CsUTaO6", "space_group": "Imma", "property": "refractive index and optical absorption", "method": {"name": "r²SCAN with spin–orbit coupling, by independent particles, with the shift that would give HSE06's gap without the coupling, and without excitons, local fields or phonons", "program": "dft", "known_error": "In our tests it missed 15 measured gaps of compounds of Tl, Pb or Bi by 0.4 eV on average, mostly too low, and eight refractive indices were 4% too high."}, "notes": ["Each transition is smeared by 0.1 eV, which limits how well an onset is placed.", "The remaining notes are on the crystal's structure and ground state.", "Where empty 5f levels set the gap, that in r²SCAN can be far narrower than a hybrid functional's, and we haven't tested it against measurement.", "With spin–orbit coupling a gap in r²SCAN is usually too narrow, so it needn't be nearer the real one than the gap without."], "caution": "Some of these results are doubtful; see the notes after them.", "structure": {"cell": {"a": 7.454, "b": 7.857, "c": 10.76}, "sites": [["Cs", "4e", 0, 0.25, 0.6132], ["U", "4a", 0, 0, 0], ["Ta", "4c", 0.25, 0.25, 0.25], ["O", "4e", 0, 0.25, 0.3044], ["O", "4e", 0, 0.25, 0.9264], ["O", "16j", 0.1949, 0.0695, 0.1254]], "relaxed_in": "r²SCAN", "starting_structure": "a calculated one from the Alexandria database"}, "values": {"refractive_index_at_long_wavelengths": 2.0, "electronic_permittivity": 4.01, "refractive_index_at_589_nm": 2.06, "refractive_index_at_589_nm_by_polarisation": {"along a": 2.08, "along b": 2.06, "along c": 2.05}, "birefringence_at_long_wavelengths": 0.023, "birefringence_at_589_nm": 0.026, "abbe_number": 22, "onset_of_direct_absorption_at_1_per_μm_eV": 3.46, "onset_above_band_gap_eV": 0.2, "onset_of_direct_absorption_at_10_per_μm_eV": 4.38, "direct_absorption_at_589_nm_per_μm": 0, "efficiency_of_an_ideal_solar_cell_0.5_μm_thick_by_direct_absorption_percent": 1.3}, "ground_state": {"method": "r²SCAN", "program": "dft", "energy_above_hull_meV_per_atom": 0, "magnetic_order": "none"}, "notes_on_the_results": {"notes": ["Every transition is moved up by 1.55 eV, which without the coupling would make the least direct gap 3.60 eV, as in HSE06. The coupling narrows r²SCAN's least direct gap by 0.32 eV, to 1.73 eV, which the shift makes 3.28 eV. It narrows r²SCAN's band gap by 0.32 eV, and the same change turns the 3.58 eV in HSE06 into 3.26 eV.", "Some polarisation reaches 1 per μm at 3.40 eV, and at 3.84 eV all of them do, a spread of 0.44 eV. By axis, it is first reached at 3.53 eV along a, 3.40 eV along b and 3.84 eV along c. In between, the strongest absorption falls back to 1.6 per μm, at 3.82 eV.", "Up to 10 eV, the mean ε₂, smoothed by 0.1 eV, has peaks of 4.0 at 6.1 eV and 4.5 at 7.9 eV.", "Without the coupling, by the same functional and shift, absorption would reach 1 per μm at 4.15 eV, which is 0.57 eV above its band gap of 3.58 eV; the index at 589 nm would be 2.07; the Abbe number would be 22.7; a film's efficiency would be 0.0%.", "With an empty 5f shell, the real absorption can begin far under HSE06's gap. UO₃'s begins about 1 eV under it (Wei et al., Chem. Sci. 16, 6744, 2025), and uranyl salts absorb from 2.5 eV (Skrodzki et al., Sci. Rep. 8, 11629, 2018), though our HSE06 gives UO₂F₂ a gap of 5.0 eV. r²SCAN misplaces the f levels of uranium, so the transitions from or to them are unreliable."]}, "run_times": {"this_property": ["HSE06 single point with band energies (18 atoms, 3×3×3 k-mesh, bands at 6 k-points): 1.7 min on 16 vCPUs (Intel Xeon).", "r²SCAN+SOC single point with band energies (18 atoms, 3×3×3 k-mesh, with a search for the band edges over many further k-points): 12 s on 16 vCPUs (Intel Xeon).", "r²SCAN+SOC single point with independent-particle optics (18 atoms, 4×4×4 k-mesh, 12×12×12 k-mesh for the optics, 194 empty bands): 19 min on 32 vCPUs (AMD EPYC).", "r²SCAN single point with independent-particle optics (18 atoms, 4×4×4 k-mesh, 12×12×12 k-mesh for the optics, 169 bands): 2.0 min on 16 vCPUs (Intel Xeon).", "r²SCAN single point with independent-particle optics (18 atoms, 72 k-points, 36-point k-mesh for the optics, 169 bands, k·p interpolation between the k-points): 83 s on 4 vCPUs (AMD EPYC).", "Together these used 11 vCPU-hours."]}}